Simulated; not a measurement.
{"formula": "Ba2Pd3AgSb4", "space_group": "P-4m2", "property": "optical response and colour of a metal", "method": {"name": "r²SCAN+rVV10", "program": "dft", "known_error": "In our tests on 21 metals, its reflectance near 633 nm missed the measured one by 4 percentage points in the median, but by 19 to 28 in copper, TiN and AuAl₂, and in an earlier test by 38 in VN."}, "notes": ["The spectrum is that of independent particles, without local fields or spin–orbit coupling. The free electrons' damping isn't calculated, but taken as 0.1 eV. The transitions between bands are smeared by 0.1 eV, and their lifetimes, which would smooth peaks and dips, are left out.", "A reflectance is a flat surface's at normal incidence, and the colour is that of its mirror reflection in daylight. They and ε are means over polarisations. The film is free-standing and has that mean ε, and the sunlight is AM1.5G. The sphere is far smaller than the wavelength, and a value for a range is a mean over photon energy. The dip is the lowest clear local minimum from 390 to 750 nm, and its place is only rough.", "The lowest plasmon is taken as the first energy at which ε₁ rises through zero with an ε₂ under 2, or under 5 if that zero is sharp. The strongest peak of energy loss can lie far higher. Over 8 eV ε₁ often grazes zero, so the plasmon can be many eV wide, and another zero could have counted. Its energy hasn't been tested against measurement."], "values": {"unscreened_plasma_energy_of_free_electrons_eV": 4.04, "least_unscreened_plasma_energy_over_polarisations_eV": 3.12, "polarisation_of_plasmon_and_onset": "across c", "lowest_plasmon_eV": 11.96, "interband_onset_eV": null, "reflectance_percent": {"450 nm": 32, "550 nm": 33, "633 nm": 51, "650 nm": 52}, "permittivity_at_633_nm": {"ε1": -4.0, "ε2": 7.7}, "dip_in_reflectance": {"wavelength_nm": 500, "reflectance_percent": 24}, "interband_ε2": {"0.5 eV": 52, "0.75 eV": 39, "1 eV": 27, "1.25 eV": 18, "1.5 eV": 11, "2 eV": 7.0, "3 eV": 9.5, "5 eV": 7.3}, "plasmonic_quality_−ε1/ε2_at_633_nm": 0.52, "colour_CIELAB": {"L*": 67, "a*": 18, "b*": 7, "C*": 20}, "sunlight_absorbed_by_an_opaque_piece_percent": 44, "daylight_through_a_10_nm_film_percent": 57, "width_of_hyperbolic_range_eV": 0.0, "absorption_of_a_small_sphere_in_water_um2_per_um3": {"400 to 700 nm": 24, "700 to 1350 nm": 8.4}, "mean_interband_ε2_from_800_to_2500_nm": 27}, "structure": {"cell": {"a": 4.767, "c": 10.859}, "sites": [["Ba", "2g", 0, 0.5, 0.2461], ["Pd", "1a", 0, 0, 0], ["Pd", "2g", 0, 0.5, 0.6191], ["Ag", "1b", 0.5, 0.5, 0], ["Sb", "1c", 0.5, 0.5, 0.5], ["Sb", "1d", 0, 0, 0.5], ["Sb", "2g", 0, 0.5, 0.8675]], "relaxed_in": "r²SCAN+rVV10", "starting_structure": "a calculated one from the Alexandria database"}, "ground_state": {"method": "r²SCAN+rVV10", "program": "dft", "energy_above_hull_meV_per_atom": 10, "magnetic_order": "none"}, "notes_on_the_results": {"notes": ["The free electrons' plasma energy is 4.04 eV (4.4 across c and 3.1 along c). The plasmon is given for light polarised across c, where the crystal conducts best. That polarisation's ε₁ first rises through zero at 2.34 eV, but with an ε₂ of 5.4 that is too damped to count as a plasmon. The lowest zero that is sharp, or has little loss, is the plasmon at 11.96 eV.", "Up to 8 eV, the mean ε₂ of the transitions between bands has a local peak of 9.7 at 3.1 eV. For light polarised across c, the ε₂ of the transitions between bands is already over 1 at 0.3 eV, the lowest energy that is looked at, so no onset is given. A clear window, in which it stays under 1 just above the plasmon, is looked for only where the plasmon lies under 5 eV.", "At 633 nm, by axis, ε is −4.8 + 8.4i across c and −2.4 + 6.2i along c. Depending on the polarisation, it reflects 55% across c and 45% along c, a contrast of 10 points.", "Between 0.5 and 5 eV, a small sphere of it in water absorbs with its most prominent peak at 2.17 eV, where its cross-section for each volume is 37 μm² per μm³ and ε is −2.4 + 6.0i for the polarisation that absorbs most. By 5 eV that cross-section has risen further, to 55. The sphere's plasmon needs ε₁ near −3.5 and a small ε₂.", "From 5.45 eV to 5.83 eV, ε₁ is negative for one polarisation and positive for another, and that is the widest of several such stretches. But to count as hyperbolic it has to be larger in size than ε₂ in both, and no such range is 0.05 eV wide. Within that stretch it comes nearest at 5.72 eV, where ε is −0.18 + 6.5i across c and 0.16 + 6.4i along c."]}, "run_times": {"this_property": ["r²SCAN+rVV10 single point with independent-particle optics (10 atoms, 256 k-points, 128-point k-mesh for the optics, 172 bands, k·p interpolation between the k-points): 2.1 min on 4 vCPUs (AMD EPYC)."]}}